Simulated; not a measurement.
{"material": "Pt(001) on Si-ended La₂SiO₅(010) (X1 oxyorthosilicate structure)", "family": "metal films on oxides and halides", "design": {"metal": "Pt(001)", "substrate": "La2SiO5(010):Si"}, "interface": "Pt(001) on Si-ended La₂SiO₅(010) (X1 oxyorthosilicate structure)", "metal_structure": "fcc", "model": "A clean film on a clean face, at 0 K. It is strained to a common cell with at least six of its atoms to a layer, and never to a smaller one or a multiple of that, even where the two lattices match, so it usually meets the face at many different sites. The work of adhesion is the work to part them, or twice the metal's surface energy if that is less. The contact angle follows from it by the Young–Dupré equation.", "method": "r²SCAN+rVV10 with PAW at 450 eV, in the DFT code. The learned potential PET-MAD searched for the face's reconstruction and the film's placing, and DFT relaxed the lowest that it found, with the ceramic's lower half held and the film's outer layers rigid. There is no dipole correction. Each material's crystal and surface energy, and an insulator's band edges, were calculated once beforehand, and aren't among this design's timed runs.", "check_against_measurements": {"summary": "The work of adhesion was compared with published wetting, mostly read at second hand (Harding 1970, Ogino 1973, Li 1992, Gladkikh 2015, and others). Nearly all is of liquid drops, whose works were divided by 0.78, the median ratio of the liquids' measured tensions to the calculated surface energies. On 46 pairs, changes were 0.73 J/m² off, against 0.84 for predicting none, but changes of substrate alone were no better than predicting none, and Fe, Co and Ni on silica came out about 1 J/m² too low. So the least change is supported only for a change of metal. A single contact angle, fitted to all pairs, does better, at 0.60. Pairs that reacted in the laboratory were left out, though some are allowed here, such as Ti on MgO. The angle was not scored, and the height and the barrier are unchecked. Three pairs that were found later, on Y₂O₃ and BaTiO₃, were missed by 0.4 to 0.6 J/m², and leave those figures nearly as they are. Only 16 of the listed crystals were compared, so the rest are unchecked, as are films of Sb, Bi and compounds.", "properties": {"work of adhesion": {"bar": "missed, with an error in a change of 0.73 J/m² where at most 0.45 was allowed, and 73% of signs right where 80% were needed", "least_change_taken_as_resolved": "0.8 J/m²"}}, "failed": {"a work of adhesion's change between two substrates": "an error in a change of 0.68 J/m², against a bar of 0.45 and 0.60 for predicting no change"}}, "known_limit": "The work to part is the strained film's, while the metal's surface energy is the unstrained one. The contact angle, the cap on the work of adhesion and any interface energy therefore mix the two, and may be biased where the strain changes the film's area by over 5%, as it does in this cell. The size of that bias wasn't calculated.", "warnings": ["This face's ending names its highest atoms, or an ionic crystal's highest cation, which needn't make up its whole outer plane."], "work_of_adhesion_J_per_m2": 1.07, "work_to_part_J_per_m2": 1.07, "work_to_part_before_sides_relax_J_per_m2": 1.49, "work_to_part_by_PET_MAD_J_per_m2": 0.6, "given_back_as_sides_relax_J_per_m2": {"film": 0.11, "ceramic": 0.31}, "contact_angle_degrees": 125, "metal_surface_energy_J_per_m2": 2.5, "ceramic_surface_energy_mean_of_both_faces_J_per_m2": 1.41, "first_layer_above_highest_ceramic_atom_angstrom": 1.89, "first_layer_to_nearest_ceramic_atom": {"Pt–La": {"least_angstrom": 2.99, "mean_angstrom": 3.7, "film_atoms": 15, "film_atoms_near_the_least": 3, "near_means_within_angstrom": 0.35}, "Pt–O": {"least_angstrom": 2.08, "mean_angstrom": 2.83, "film_atoms": 15, "film_atoms_near_the_least": 6, "near_means_within_angstrom": 0.35}, "Pt–Si": {"least_angstrom": 2.9, "mean_angstrom": 3.81, "film_atoms": 15, "film_atoms_near_the_least": 3, "near_means_within_angstrom": 0.35}}, "in_the_top_angstrom_of_a_cell_of_the_bare_face": "4 O and 1 Si", "area_angstrom2": 123.8, "film_principal_strains": [0.059, 0.0117], "angle_as_laid_between_film_shortest_in_plane_bond_and_face_shortest_repeat_degrees": 38.4, "k_mesh": [3, 2, 1], "electron_barrier_with_HSE06_edges_eV": 3.05, "ceramic_HSE06_gap_on_its_mesh_eV": 6.28, "barrier_range_over_the_middle_atoms_eV": 0.88, "barrier_definition": "The bulk's HSE06 conduction edge, lined up on the electrostatic potential at the slab's middle atoms, less the slab's r²SCAN+rVV10 Fermi level. The range is the span of those atoms' line-ups. That span is between single sites of a thin, relaxed slab, and isn't the mean's error. In 173 test designs the innermost atoms alone moved the mean by at most about 0.25 eV.", "bulk_HSE06_and_r2SCAN_edges_seconds_on_16_CPUs": 377, "crystals": ["La₂SiO₅ is indexed in P21/c, with a = 9.288 Å, b = 7.463 Å, c = 7.031 Å, β = 108.5°, as DFT relaxed it. It started from the Materials Project's entry mp-5152, which PET-MAD relaxed first."], "structure_relaxed_by_PET_MAD": {"cell_angstrom": [[-2.953, 8.806, 0.0], [-14.063, 0.0, 0.0], [0.0, 0.0, 32.842]], "elements": ["La", "La", "O", "O", "O", "O", "La", "La", "O", "O", "O", "O", "La", "La", "O", "O", "O", "O", "La", "La", "Si", "Si", "O", "O", "O", "O", "O", "O", "O", "O", "Si", "Si", "La", "La", "O", "O", "O", "O", "La", "La", "O", "O", "O", "O", "La", "La", "O", "O", "O", "O", "La", "La", "Si", "Si", "O", "O", "O", "O", "O", "O", "O", "O", "Si", "Si", "La", "La", "O", "O", "O", "O", "La", "La", "O", "O", "O", "O", "La", "La", "O", "O", "O", "O", "La", "La", "Si", "Si", "O", "O", "O", "O", "O", "O", "O", "O", "Si", "Si", "La", "La", "O", "O", "O", "O", "La", "La", "O", "O", "O", "O", "La", "La", "O", "O", "O", "O", "La", "La", "Si", "Si", "O", "O", "O", "O", "O", "O", "O", "O", "Si", "Si", "Pt", "Pt", "Pt", "Pt", "Pt", "Pt", "Pt", "Pt", "Pt", "Pt", "Pt", "Pt", "Pt", "Pt", "Pt", "Pt", "Pt", "Pt", "Pt", "Pt", "Pt", "Pt", "Pt", "Pt", "Pt", "Pt", "Pt", "Pt", "Pt", "Pt", "Pt", "Pt", "Pt", "Pt", "Pt", "Pt", "Pt", "Pt", "Pt", "Pt", "Pt", "Pt", "Pt", "Pt", "Pt", "Pt", "Pt", "Pt", "Pt", "Pt", "Pt", "Pt", "Pt", "Pt", "Pt", "Pt", "Pt", "Pt", "Pt", "Pt"], "positions_angstrom": [[-6.801, 4.058, 5.5], [-13.832, 4.058, 5.5], [-4.48, 3.244, 5.532], [-11.511, 3.244, 5.532], [-15.733, 5.214, 5.526], [-8.702, 5.214, 5.526], [-4.678, 1.111, 5.811], [-11.709, 1.111, 5.811], [-5.837, 8.275, 6.487], [-12.868, 8.275, 6.487], [-6.888, 1.628, 5.527], [-13.919, 1.628, 5.527], [-1.074, 1.136, 7.429], [-8.105, 1.136, 7.429], [-5.528, 5.578, 7.096], [-12.559, 5.578, 7.096], [-7.852, 3.433, 7.473], [-14.883, 3.433, 7.473], [-3.097, 4.529, 7.015], [-10.128, 4.529, 7.015], [-5.576, 7.134, 7.601], [-12.607, 7.134, 7.601], [-3.28, 1.999, 7.805], [-10.312, 1.999, 7.805], [-5.646, 1.006, 8.055], [-12.678, 1.006, 8.055], [-4.171, 7.541, 8.376], [-11.202, 7.541, 8.376], [-6.714, 7.122, 8.813], [-13.745, 7.122, 8.813], [-4.465, 1.809, 8.922], [-11.496, 1.809, 8.922], [-6.926, 4.657, 9.191], [-13.957, 4.657, 9.191], [-2.157, 5.478, 9.228], [-9.189, 5.478, 9.228], [-4.848, 3.332, 9.354], [-11.879, 3.332, 9.354], [-8.979, 7.829, 9.542], [-16.01, 7.829, 9.542], [-0.716, 0.836, 10.131], [-7.747, 0.836, 10.131], [-4.158, 0.88, 10.206], [-11.19, 0.88, 10.206], [-5.475, 7.848, 10.911], [-12.507, 7.848, 10.911], [-8.116, 3.371, 11.02], [-15.148, 3.371, 11.02], [-5.642, 5.478, 11.103], [-12.673, 5.478, 11.103], [-3.41, 4.504, 10.999], [-10.441, 4.504, 10.999], [-0.902, 1.794, 11.424], [-7.934, 1.794, 11.424], [-3.276, 7.014, 11.508], [-10.307, 7.014, 11.508], [-7.834, 7.628, 11.762], [-14.865, 7.628, 11.762], [-2.159, 1.211, 12.289], [-9.19, 1.211, 12.289], [-6.705, 1.808, 12.521], [-13.736, 1.808, 12.521], [-9.089, 7.032, 12.609], [-16.12, 7.032, 12.609], [-6.554, 4.332, 12.981], [-13.581, 4.342, 13.021], [-4.281, 3.397, 12.962], [-11.334, 3.424, 12.985], [-1.863, 5.494, 13.089], [-8.895, 5.482, 13.056], [-4.481, 1.027, 13.073], [-11.521, 1.034, 13.072], [-5.887, 7.853, 13.803], [-12.979, 7.954, 13.961], [-9.384, 7.98, 13.87], [-16.378, 8.035, 13.832], [-0.991, 1.098, 14.696], [-7.994, 1.162, 14.707], [-5.249, 5.404, 14.798], [-12.165, 5.539, 14.827], [-7.797, 3.507, 14.784], [-14.793, 3.495, 14.863], [-3.038, 4.197, 14.924], [-10.054, 4.22, 14.894], [-5.532, 6.984, 15.108], [-12.538, 7.082, 15.24], [-3.23, 1.714, 15.287], [-10.22, 1.768, 15.308], [-5.677, 1.252, 15.313], [-12.71, 1.336, 15.295], [-4.284, 7.675, 15.898], [-11.366, 7.869, 16.077], [-6.721, 6.926, 16.24], [-13.722, 6.868, 16.359], [-4.506, 1.743, 16.313], [-11.516, 1.753, 16.294], [-6.688, 4.474, 16.95], [-13.716, 4.532, 16.934], [-2.103, 5.331, 16.773], [-9.114, 5.236, 16.876], [-4.508, 3.237, 16.911], [-11.561, 3.232, 16.929], [-8.978, 7.475, 16.241], [-15.95, 7.528, 16.178], [-15.038, 1.296, 17.199], [-7.556, 2.095, 17.282], [-4.541, 0.612, 17.515], [-11.538, 0.562, 17.429], [-5.125, 7.958, 18.324], [-12.138, 7.885, 18.697], [-7.628, 3.797, 19.224], [-15.037, 3.555, 18.626], [-5.027, 5.686, 18.244], [-12.035, 5.634, 18.36], [-3.179, 4.656, 18.924], [-10.272, 4.366, 18.891], [-14.816, 1.962, 18.661], [-7.601, 2.192, 18.89], [-2.459, 7.931, 18.436], [-9.631, 8.092, 18.406], [-7.223, 8.211, 19.616], [-14.238, 8.534, 19.737], [-1.786, 1.178, 19.635], [-8.924, 1.482, 19.493], [-6.122, 1.604, 19.461], [-13.222, 1.692, 19.099], [-5.45, 0.212, 18.899], [-12.485, 0.266, 18.82], [-10.876, 8.256, 21.724], [-9.323, 6.049, 21.557], [-7.554, 4.072, 21.369], [-8.581, 9.974, 21.747], [-14.932, 8.852, 21.682], [-13.042, 6.494, 21.747], [-11.395, 4.224, 21.697], [-12.645, 10.782, 21.509], [-18.645, 9.256, 21.578], [-17.034, 6.989, 21.606], [-15.362, 4.772, 21.724], [-16.549, 11.272, 21.744], [-6.917, 7.464, 21.54], [-19.2, 5.331, 21.6], [-20.559, 11.877, 21.722], [-10.653, 10.389, 23.46], [-8.855, 7.999, 23.536], [-7.185, 5.663, 23.475], [-5.562, 3.324, 23.468], [-14.484, 10.918, 23.479], [-12.839, 8.622, 23.514], [-11.107, 6.237, 23.567], [-9.336, 3.888, 23.474], [-18.538, 11.468, 23.51], [-16.763, 9.151, 23.524], [-15.066, 6.822, 23.53], [-13.365, 4.449, 23.543], [-20.712, 9.744, 23.502], [-19.036, 7.447, 23.471], [-17.322, 5.067, 23.544], [-10.869, 8.291, 25.379], [-9.144, 5.943, 25.379], [-7.419, 3.594, 25.379], [-8.647, 10.052, 25.379], [-14.816, 8.878, 25.379], [-13.091, 6.53, 25.379], [-11.366, 4.182, 25.379], [-12.594, 10.639, 25.379], [-18.762, 9.465, 25.379], [-17.038, 7.117, 25.379], [-15.313, 4.769, 25.379], [-16.54, 11.226, 25.379], [-6.922, 7.704, 25.379], [-19.26, 5.356, 25.379], [-20.487, 11.814, 25.379], [-10.62, 10.346, 27.342], [-8.895, 7.998, 27.342], [-7.17, 5.649, 27.342], [-5.446, 3.301, 27.342], [-14.567, 10.933, 27.342], [-12.842, 8.585, 27.342], [-11.117, 6.236, 27.342], [-9.392, 3.888, 27.342], [-18.514, 11.52, 27.342], [-16.789, 9.172, 27.342], [-15.064, 6.824, 27.342], [-13.339, 4.475, 27.342], [-20.736, 9.759, 27.342], [-19.011, 7.41, 27.342], [-17.286, 5.062, 27.342]]}, "structure_relaxed_by_DFT": {"cell_angstrom": [[-2.953, 8.806, 0.0], [-14.063, 0.0, 0.0], [0.0, 0.0, 32.842]], "elements": ["La", "La", "O", "O", "O", "O", "La", "La", "O", "O", "O", "O", "La", "La", "O", "O", "O", "O", "La", "La", "Si", "Si", "O", "O", "O", "O", "O", "O", "O", "O", "Si", "Si", "La", "La", "O", "O", "O", "O", "La", "La", "O", "O", "O", "O", "La", "La", "O", "O", "O", "O", "La", "La", "Si", "Si", "O", "O", "O", "O", "O", "O", "O", "O", "Si", "Si", "La", "La", "O", "O", "O", "O", "La", "La", "O", "O", "O", "O", "La", "La", "O", "O", "O", "O", "La", "La", "Si", "Si", "O", "O", "O", "O", "O", "O", "O", "O", "Si", "Si", "La", "La", "O", "O", "O", "O", "La", "La", "O", "O", "O", "O", "La", "La", "O", "O", "O", "O", "La", "La", "Si", "Si", "O", "O", "O", "O", "O", "O", "O", "O", "Si", "Si", "Pt", "Pt", "Pt", "Pt", "Pt", "Pt", "Pt", "Pt", "Pt", "Pt", "Pt", "Pt", "Pt", "Pt", "Pt", "Pt", "Pt", "Pt", "Pt", "Pt", "Pt", "Pt", "Pt", "Pt", "Pt", "Pt", "Pt", "Pt", "Pt", "Pt", "Pt", "Pt", "Pt", "Pt", "Pt", "Pt", "Pt", "Pt", "Pt", "Pt", "Pt", "Pt", "Pt", "Pt", "Pt", "Pt", "Pt", "Pt", "Pt", "Pt", "Pt", "Pt", "Pt", "Pt", "Pt", "Pt", "Pt", "Pt", "Pt", "Pt"], "positions_angstrom": [[-6.801, 4.058, 5.5], [-13.832, 4.058, 5.5], [-4.48, 3.244, 5.532], [-11.511, 3.244, 5.532], [-15.733, 5.214, 5.526], [-8.702, 5.214, 5.526], [-4.678, 1.111, 5.811], [-11.709, 1.111, 5.811], [-5.837, 8.275, 6.487], [-12.868, 8.275, 6.487], [-6.888, 1.628, 5.527], [-13.919, 1.628, 5.527], [-1.074, 1.136, 7.429], [-8.105, 1.136, 7.429], [-5.528, 5.578, 7.096], [-12.559, 5.578, 7.096], [-7.852, 3.433, 7.473], [-14.883, 3.433, 7.473], [-3.097, 4.529, 7.015], [-10.128, 4.529, 7.015], [-5.576, 7.134, 7.601], [-12.607, 7.134, 7.601], [-3.28, 1.999, 7.805], [-10.312, 1.999, 7.805], [-5.646, 1.006, 8.055], [-12.678, 1.006, 8.055], [-4.171, 7.541, 8.376], [-11.202, 7.541, 8.376], [-6.714, 7.122, 8.813], [-13.745, 7.122, 8.813], [-4.465, 1.809, 8.922], [-11.496, 1.809, 8.922], [-6.926, 4.657, 9.191], [-13.957, 4.657, 9.191], [-2.157, 5.478, 9.228], [-9.189, 5.478, 9.228], [-4.848, 3.332, 9.354], [-11.879, 3.332, 9.354], [-8.979, 7.829, 9.542], [-16.01, 7.829, 9.542], [-0.716, 0.836, 10.131], [-7.747, 0.836, 10.131], [-4.158, 0.88, 10.206], [-11.19, 0.88, 10.206], [-5.475, 7.848, 10.911], [-12.507, 7.848, 10.911], [-8.116, 3.371, 11.02], [-15.148, 3.371, 11.02], [-5.642, 5.478, 11.103], [-12.673, 5.478, 11.103], [-3.41, 4.504, 10.999], [-10.441, 4.504, 10.999], [-0.902, 1.794, 11.424], [-7.934, 1.794, 11.424], [-3.276, 7.014, 11.508], [-10.307, 7.014, 11.508], [-7.834, 7.628, 11.762], [-14.865, 7.628, 11.762], [-2.159, 1.211, 12.289], [-9.19, 1.211, 12.289], [-6.705, 1.808, 12.521], [-13.736, 1.808, 12.521], [-9.089, 7.032, 12.609], [-16.12, 7.032, 12.609], [-6.563, 4.325, 12.961], [-13.589, 4.334, 13.004], [-4.278, 3.397, 12.951], [-11.334, 3.424, 12.976], [-1.862, 5.505, 13.128], [-8.898, 5.485, 13.076], [-4.488, 1.023, 13.062], [-11.526, 1.03, 13.064], [-5.874, 7.828, 13.753], [-13.002, 7.931, 13.948], [-9.373, 7.992, 13.867], [-16.37, 8.059, 13.818], [-0.998, 1.087, 14.66], [-7.999, 1.155, 14.683], [-5.259, 5.373, 14.782], [-12.19, 5.507, 14.826], [-7.804, 3.509, 14.785], [-14.796, 3.493, 14.87], [-3.049, 4.174, 14.924], [-10.062, 4.197, 14.89], [-5.525, 6.963, 15.059], [-12.546, 7.061, 15.22], [-3.24, 1.691, 15.277], [-10.226, 1.75, 15.324], [-5.691, 1.237, 15.303], [-12.718, 1.319, 15.298], [-4.268, 7.645, 15.846], [-11.361, 7.85, 16.043], [-6.708, 6.93, 16.206], [-13.702, 6.864, 16.376], [-4.519, 1.73, 16.3], [-11.527, 1.725, 16.304], [-6.69, 4.458, 16.932], [-13.724, 4.51, 16.924], [-2.074, 5.331, 16.759], [-9.105, 5.229, 16.865], [-4.526, 3.226, 16.895], [-11.578, 3.199, 16.957], [-8.962, 7.466, 16.2], [-15.926, 7.521, 16.118], [-15.06, 1.264, 17.161], [-7.58, 2.073, 17.244], [-4.558, 0.589, 17.5], [-11.564, 0.525, 17.44], [-5.198, 7.972, 18.205], [-12.184, 7.869, 18.584], [-7.656, 3.754, 19.211], [-15.053, 3.515, 18.62], [-5.048, 5.693, 18.23], [-12.032, 5.622, 18.34], [-3.123, 4.805, 18.9], [-10.261, 4.362, 18.843], [-14.857, 1.919, 18.625], [-7.633, 2.155, 18.847], [-2.511, 7.857, 18.388], [-9.667, 8.07, 18.365], [-7.263, 8.158, 19.576], [-14.298, 8.399, 19.707], [-1.844, 1.126, 19.573], [-8.952, 1.434, 19.447], [-6.156, 1.568, 19.431], [-13.279, 1.608, 19.104], [-5.484, 0.178, 18.869], [-12.539, 0.182, 18.806], [-10.85, 8.218, 21.663], [-9.243, 6.03, 21.57], [-7.463, 4.062, 21.355], [-8.557, 10.006, 21.672], [-14.901, 8.984, 21.642], [-13.002, 6.455, 21.666], [-11.368, 4.227, 21.62], [-12.717, 10.759, 21.485], [-18.689, 9.274, 21.544], [-17.006, 7.058, 21.61], [-15.336, 4.796, 21.653], [-16.516, 11.332, 21.66], [-6.86, 7.508, 21.514], [-19.159, 5.364, 21.564], [-20.545, 11.902, 21.662], [-10.655, 10.406, 23.345], [-8.847, 8.02, 23.462], [-7.171, 5.665, 23.434], [-5.548, 3.334, 23.396], [-14.509, 10.936, 23.445], [-12.821, 8.611, 23.419], [-11.096, 6.224, 23.499], [-9.338, 3.888, 23.397], [-18.525, 11.481, 23.42], [-16.782, 9.183, 23.454], [-15.031, 6.851, 23.436], [-13.35, 4.461, 23.486], [-20.712, 9.757, 23.43], [-19.031, 7.443, 23.44], [-17.287, 5.08, 23.483], [-10.863, 8.296, 25.259], [-9.138, 5.948, 25.259], [-7.413, 3.599, 25.259], [-8.641, 10.057, 25.259], [-14.81, 8.883, 25.259], [-13.085, 6.535, 25.259], [-11.36, 4.186, 25.259], [-12.588, 10.644, 25.259], [-18.757, 9.47, 25.259], [-17.032, 7.122, 25.259], [-15.307, 4.774, 25.259], [-16.535, 11.231, 25.259], [-6.916, 7.709, 25.259], [-19.254, 5.361, 25.259], [-20.482, 11.818, 25.259], [-10.614, 10.351, 27.222], [-8.89, 8.002, 27.222], [-7.165, 5.654, 27.222], [-5.44, 3.306, 27.222], [-14.561, 10.938, 27.222], [-12.836, 8.59, 27.222], [-11.112, 6.241, 27.222], [-9.387, 3.893, 27.222], [-18.508, 11.525, 27.222], [-16.783, 9.177, 27.222], [-15.058, 6.828, 27.222], [-13.334, 4.48, 27.222], [-20.73, 9.764, 27.222], [-19.005, 7.415, 27.222], [-17.28, 5.067, 27.222]]}, "run_times": ["search of a film's placings with PET-MAD (188 atoms): 212 s on 16 vCPUs (AMD EPYC).", "r²SCAN+rVV10 relaxation of a slab, 5 runs (60 to 188 atoms): 90 to 1,631 s each on 16 vCPUs (AMD EPYC).", "r²SCAN+rVV10 levels of a slab (188 atoms): 600 s on 16 vCPUs (Intel Xeon)."]}